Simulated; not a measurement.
{"material": "amorphous Si₄₃Se₅₇", "family": "selector and phase-change alloys", "design": {"base": "Se", "second": "Si", "second_percent": 43, "third": null, "third_percent": 0, "fourth": null, "fourth_percent": 0}, "nominal_atomic_percent": {"Se": 57.0, "Si": 43.0}, "method": "A learned potential (a NEP) cooled 6 melts of about 100 atoms (starting temperature 1200 K) at 0.7 K/ps, under 0.3 GPa, and another, PET-MAD, annealed them. r²SCAN+rVV10 then relaxed each glass's atoms and volume at 0 K. The melts were cooled under a load, which was chosen to bring six trial glasses near their measured densities. So fast a quench leaves more disorder than a real glass has, and the composition may really crystallise or unmix. VASP then calculated the cells in r²SCAN+rVV10 at one k-point, without spin. A cell counts as relaxed if no force is over 0.15 eV/Å. A learned potential proposes how the ions follow a strain or a field, and directions in which it slides are pinned. That can leave one cell's modulus a fifth too high. The moduli are Voigt's averages, an upper bound. Neighbours are counted within 0.4 Å of the sum of their covalent radii but not across four-membered rings, and their means are over the atoms. The mean bond length averages each kind of bond's median. The formation energy is from the elements' crystals and molecules, whose runs had their own cutoff and k-meshes, with no correction. The electrons' responses are plain r²SCAN's. The spectrum is of independent electrons on a finer mesh, with the empty bands raised by HSE06's shift. Tauc's line is fitted where α is 100,000 to 400,000 per cm. The index is at 1550 nm, from that spectrum alone. The index leaves out the defects' absorption, below the Tauc gap or under 0.25 eV in r²SCAN. A nearly gapless cell's index can be a fifth from the others'.", "check_against_measurements": {"summary": "Against measurements on chalcogenide films and glasses, this method's mean error, and its root-mean-square error in a change, were: density 3% low and 4% (32 cases, and 1 with no value); Young's modulus 14% low and 20% (32 cases); index 7% high and 11% (18 cases); dielectric constant κ 4% high and 24% (8 cases, and 2 with no value); Tauc gap 22% low and 29% (27 cases). Over amorphous materials of all sorts, they were 1% high and 2% for 50 bond lengths, and 1% high and 13% for 53 coordination numbers. Between like materials the Tauc gap did no better than predicting no change. There were too few cases to judge dielectric constant κ. No formation energy or thermal conductivity was compared.", "properties": {"density": {"bar": "met", "least_change_taken_as_resolved": "10%"}, "Young's modulus": {"bar": "missed, with an error in a change of 20%, against a bar of 13% and 44% for predicting no change", "least_change_taken_as_resolved": "22%"}, "refractive index": {"bar": "missed, with an error in a change of 11%, against a bar of 3.5% and 22% for predicting no change", "least_change_taken_as_resolved": "13%"}, "mean bond length": {"bar": "missed, with an error in a change of 2.7% among films, against a bar of 2% and 22% for predicting no change", "least_change_taken_as_resolved": "4%"}, "mean coordination number": {"bar": "missed, with an error in a change of 13% (15% among films), against a bar of 10% and 69% for predicting no change", "least_change_taken_as_resolved": "17%"}}, "failed": {"Tauc gap, between like materials": "an error in a change of 29%, against a bar of 9% and 24% for predicting no change"}}, "remarks": ["Tauc's line is fitted to the cells' mean r²SCAN spectrum of independent electrons, raised by that much, where α is 100,000 to 400,000 cm⁻¹."], "density_g_per_cm3": {"mean": 3.215, "standard_error": 0.042, "cells": 6}, "youngs_modulus_gpa": {"mean": 21.668, "standard_error": 1.656, "cells": 6}, "refractive_index": {"mean": 2.308, "standard_error": 0.022, "cells": 4}, "static_dielectric_constant": {"mean": 6.524, "standard_error": 0.094, "cells": 2}, "tauc_gap_ev": {"mean": 2.255, "standard_error": 0.042, "cells": 4}, "mean_coordination": {"mean": 2.867, "standard_error": 0.007, "cells": 6}, "mean_bond_length_angstrom": {"mean": 2.309, "standard_error": 0.001, "cells": 6}, "formation_energy_ev_per_atom": {"mean": -0.301, "standard_error": 0.003, "cells": 6}, "reuss_lower_bound_on_youngs_modulus_gpa": 19.081, "neighbours": {"Se": {"Si": {"number": 2.035, "median_distance_angstrom": 2.297}}, "Si": {"Se": {"number": 2.698, "median_distance_angstrom": 2.297}, "Si": {"number": 1.271, "median_distance_angstrom": 2.359}}}, "spectrum": {"note": "Near and below the gap it includes the defect states that so fast a quench leaves.", "photon_energy_ev": [1.3, 1.8, 2.3, 2.8, 3.3, 3.8, 4.3, 4.8, 5.3], "epsilon_2": [0.425, 0.503, 0.579, 1.127, 2.106, 3.554, 4.988, 6.222, 7.31]}, "notes_on_the_results": {"remarks": ["Cell 1 gave no ions' response. The learned potential, which proposes the ions' moves, kept sliding into other minima.", "Cell 4 gave no ions' response. The learned potential, which proposes the ions' moves, kept sliding into other minima.", "HSE06's highest filled and lowest empty levels at Γ, which may be a defect's, lie 1.50, 1.54, 1.52, 0.94 eV apart in the cells. It puts the six levels on each side of the gap 0.52 eV further apart, on average, than r²SCAN does.", "The cells' own indices are 2.293, 2.292, 2.277, 2.371, and those cells' mean density is 3.223 g/cm³."]}, "run_times": ["melt and quench on a learned NEP in LAMMPS, and an anneal on PET-MAD-S 1.6, 6 runs (100 atoms): 705 to 1,610 s each on 4 vCPUs (AMD EPYC, Intel Xeon).", "r²SCAN+rVV10 relaxation in VASP, 6 runs (100 atoms): 962 to 4,978 s each on 16 vCPUs (AMD EPYC, Intel Xeon).", "r²SCAN response to a field in VASP, 4 runs (100 atoms): 1,030 to 2,375 s each on 16 vCPUs (AMD EPYC).", "r²SCAN+rVV10 force constants in VASP, with no result, 2 runs: 266 to 444 s each on 16 vCPUs (AMD EPYC).", "r²SCAN+rVV10 elastic constants in VASP, 6 runs (100 atoms): 718 to 2,112 s each on 16 vCPUs (AMD EPYC, Intel Xeon).", "HSE06 levels in VASP, 4 runs (100 atoms): 116 to 367 s each on 16 vCPUs (AMD EPYC, Intel Xeon).", "r²SCAN optical spectrum in VASP, 4 runs (100 atoms): 440 to 597 s each on 16 vCPUs (AMD EPYC).", "r²SCAN+rVV10 force constants in VASP, 2 runs (100 atoms): 423 to 638 s each on 16 vCPUs (AMD EPYC, Intel Xeon)."]}